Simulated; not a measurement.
{"material": "amorphous Zr₆₅Ta₃₅ oxide", "family": "amorphous high-κ oxides", "design": {"base": "Ta", "second": "Zr", "second_percent": 65, "third": null, "third_percent": 0, "fourth": null, "fourth_percent": 0, "nitrogen": 0}, "nominal_atomic_percent": {"O": 68.5, "Ta": 11.02, "Zr": 20.47}, "method": "One cell of this glass, which learned potentials quenched from the melt and DFT then relaxed. One cell's values scatter about the glass's. Springs kept the hot anions from pairing. So fast a quench leaves more disorder than a real glass has, and the composition may really crystallise or unmix. VASP then calculated the cells in r²SCAN+rVV10 at one k-point, without spin. A cell counts as relaxed if no force is over 0.15 eV/Å. A learned potential proposes how the ions follow a strain or a field, and directions in which it slides are pinned. That can leave one cell's modulus a fifth too high. The moduli are Voigt's averages, an upper bound. Neighbours are counted within 1.32 times the cation's usual distance to its three nearest anions, and their means are over the cations. The mean bond length averages each kind of bond's median. The formation energy is from the elements' crystals and molecules, whose runs had their own cutoff and k-meshes, with no correction. The electrons' responses are plain r²SCAN's. The spectrum is of independent electrons on a finer mesh, with the empty bands raised by HSE06's shift. Tauc's line is fitted where α is 30,000 to 200,000 per cm, and no gap is given where it ends well below the cells' lowest transitions. The index is at 633 nm, from ε∞ in a finite field, with that spectrum's dispersion.", "check_against_measurements": {"summary": "Against measurements on dense films and bulk glasses of oxides and oxynitrides, this method's mean error, and its root-mean-square error in a change, were: density 1% low and 5% (45 cases); Young's modulus 18% low and 21% (29 cases); index 1% high and 3% (34 cases); dielectric constant κ 3% low and 37% (76 cases); Tauc gap 13% low and 23% (31 cases, and 1 with no value). Over amorphous materials of all sorts, they were 1% high and 2% for 50 bond lengths, and 1% high and 13% for 53 coordination numbers. No formation energy or thermal conductivity was compared.", "properties": {"density": {"bar": "met", "least_change_taken_as_resolved": "12%"}, "Young's modulus": {"bar": "missed, with an error in a change of 21% (23% among films), against a bar of 11% and 64% for predicting no change", "least_change_taken_as_resolved": "26%"}, "refractive index": {"bar": "missed, with an error in a change of 4.1% among films, against a bar of 3.5% and 19% for predicting no change", "least_change_taken_as_resolved": "7%"}, "dielectric constant κ": {"bar": "missed, with an error in a change of 37% (45% among films), against a bar of 15% and 90% for predicting no change", "least_change_taken_as_resolved": "57%"}, "Tauc gap": {"bar": "missed, with an error in a change of 23%, against a bar of 9% and 39% for predicting no change", "least_change_taken_as_resolved": "26%"}, "mean bond length": {"bar": "missed, with an error in a change of 2.7% among films, against a bar of 2% and 22% for predicting no change", "least_change_taken_as_resolved": "4%"}, "mean coordination number": {"bar": "missed, with an error in a change of 13% (15% among films), against a bar of 10% and 69% for predicting no change", "least_change_taken_as_resolved": "17%"}}}, "known_limit": "In the comparison with measurements, five of nine films with much La or Zr had a calculated κ of 1.6 to 1.8 times the measured one, though two of LaLuO₃ had a third too little. So a rise in κ that comes from adding either may not be real.", "atoms_in_the_cell": {"O": 67, "Ta": 10, "Zr": 21}, "density_g_per_cm3": 6.42, "youngs_modulus_gpa": 108.975, "mean_coordination": 6.419, "mean_bond_length_angstrom": 2.09, "formation_energy_ev_per_atom": -3.438, "bulk_modulus_gpa": 84.41, "shear_modulus_gpa": 42.408, "failures": [], "structure_from_the_learned_potential": {"cubic_cell_side_angstrom": 10.817, "positions_angstrom": {"O": [[5.515, 3.157, 0.495], [0.659, 0.965, 4.136], [9.517, 3.292, 0.775], [4.676, 2.66, 3.523], [3.888, 8.634, 5.394], [7.485, 0.732, 10.414], [7.726, 4.083, 10.012], [0.343, 8.739, 7.82], [9.476, 6.557, 9.583], [10.091, 1.984, 6.354], [0.703, 4.797, 0.308], [7.348, 8.167, 1.638], [1.734, 3.535, 6.469], [1.312, 6.156, 8.726], [1.441, 10.183, 2.14], [1.558, 9.653, 5.315], [6.728, 9.998, 3.525], [7.453, 3.321, 6.776], [0.419, 1.651, 1.725], [3.893, 5.144, 3.484], [7.129, 0.674, 7.449], [8.936, 5.851, 1.099], [6.694, 6.592, 10.398], [5.262, 2.938, 8.658], [8.43, 6.452, 7.186], [10.624, 5.456, 3.08], [6.601, 5.979, 2.521], [4.694, 5.593, 0.776], [5.311, 10.742, 5.63], [9.147, 9.788, 1.371], [2.371, 7.064, 0.799], [5.09, 3.895, 5.967], [7.278, 3.678, 2.365], [3.678, 1.634, 6.134], [1.997, 3.087, 3.279], [10.341, 3.912, 8.686], [4.717, 0.425, 9.468], [5.388, 9.024, 0.34], [10.179, 9.405, 4.14], [6.748, 1.723, 4.848], [1.225, 0.519, 6.985], [6.022, 8.773, 8.183], [9.602, 3.31, 3.418], [4.854, 7.79, 2.824], [8.305, 8.932, 9.668], [3.871, 7.132, 9.464], [10.33, 0.64, 9.066], [8.988, 0.655, 4.572], [7.409, 8.495, 5.644], [8.221, 1.14, 2.053], [2.072, 7.41, 3.597], [8.725, 6.98, 3.663], [3.049, 5.758, 5.75], [3.43, 4.281, 9.807], [0.16, 8.934, 10.423], [0.12, 6.639, 5.752], [6.0, 5.761, 8.087], [2.054, 1.651, 9.14], [5.718, 6.522, 5.036], [3.111, 9.818, 7.753], [3.458, 0.274, 3.808], [3.1, 1.64, 1.117], [10.799, 7.799, 1.813], [2.545, 9.615, 10.359], [8.005, 4.722, 4.744], [5.66, 0.774, 1.882], [9.236, 10.183, 6.806]], "Ta": [[2.133, 1.208, 2.624], [3.678, 6.941, 4.478], [5.339, 0.871, 3.723], [10.737, 10.772, 5.606], [1.466, 8.716, 0.937], [2.57, 5.951, 10.044], [9.697, 4.692, 10.248], [5.628, 7.278, 1.136], [3.209, 10.353, 5.921], [8.631, 5.153, 2.94]], "Zr": [[3.233, 3.787, 5.134], [7.563, 2.53, 0.669], [0.077, 7.455, 3.968], [8.514, 10.759, 8.78], [5.303, 4.275, 2.332], [9.93, 0.29, 2.693], [4.448, 9.276, 9.262], [0.74, 2.499, 7.725], [3.807, 2.045, 10.017], [9.231, 7.855, 0.516], [6.848, 7.824, 3.893], [7.457, 10.417, 5.65], [1.179, 10.231, 8.859], [5.658, 4.71, 9.784], [0.396, 3.737, 2.115], [5.624, 2.05, 6.865], [6.718, 5.183, 6.28], [7.101, 10.265, 1.274], [10.565, 6.891, 7.614], [7.317, 7.356, 8.592], [8.618, 2.702, 5.166]]}}, "structure_relaxed_by_dft": {"cubic_cell_side_angstrom": 10.746, "positions_angstrom": {"O": [[5.457, 3.18, 0.425], [0.687, 0.982, 4.146], [9.533, 3.239, 0.537], [4.501, 2.576, 3.436], [3.921, 8.567, 5.317], [7.364, 0.73, 10.258], [7.556, 3.992, 9.744], [0.27, 8.595, 7.824], [9.385, 6.591, 9.575], [9.999, 1.966, 6.339], [1.22, 4.868, 0.618], [7.078, 8.058, 1.506], [1.706, 3.49, 6.484], [1.474, 6.389, 8.992], [1.399, 10.188, 2.169], [1.544, 9.556, 5.29], [6.623, 9.915, 3.422], [7.388, 3.291, 6.731], [0.483, 1.684, 1.723], [3.817, 5.073, 3.495], [7.136, 0.686, 7.332], [8.951, 5.639, 1.048], [6.631, 6.454, 10.417], [5.189, 3.013, 8.547], [8.407, 6.362, 7.24], [10.504, 5.379, 3.17], [6.579, 5.802, 2.6], [4.479, 5.48, 0.833], [5.301, 10.653, 5.591], [9.052, 9.568, 1.588], [2.741, 7.332, 0.947], [5.076, 3.829, 5.891], [7.208, 3.546, 2.348], [3.621, 1.579, 6.044], [1.947, 3.11, 3.317], [10.386, 4.19, 8.583], [4.67, 0.521, 9.036], [5.245, 9.21, 0.301], [10.136, 9.336, 4.124], [6.681, 1.726, 4.758], [1.207, 0.512, 6.971], [6.146, 8.833, 8.12], [9.467, 3.221, 3.327], [4.778, 7.655, 2.737], [8.172, 8.894, 9.832], [4.228, 7.104, 9.753], [10.197, 0.665, 8.982], [8.922, 0.635, 4.523], [7.401, 8.348, 5.466], [8.3, 1.1, 1.888], [2.031, 7.334, 3.64], [8.674, 7.02, 3.35], [3.037, 5.715, 5.799], [3.37, 4.279, 9.643], [0.117, 8.997, 10.424], [0.093, 6.561, 5.759], [5.935, 5.833, 7.996], [1.992, 1.691, 9.127], [5.663, 6.441, 4.975], [3.028, 9.607, 7.659], [3.477, 0.16, 3.718], [3.136, 1.6, 1.088], [0.138, 7.626, 1.743], [2.548, 9.632, 10.244], [8.089, 4.766, 4.799], [5.792, 0.922, 1.811], [9.164, 10.044, 6.746]], "Ta": [[2.199, 1.279, 2.646], [3.648, 6.852, 4.468], [5.336, 0.843, 3.654], [10.668, 10.675, 5.581], [1.503, 8.774, 0.949], [2.528, 5.842, 10.374], [9.269, 4.647, 10.043], [5.261, 7.353, 0.888], [3.198, 10.261, 5.857], [8.483, 5.064, 2.943]], "Zr": [[3.198, 3.743, 5.147], [7.461, 2.444, 0.649], [0.053, 7.36, 3.957], [8.419, 10.62, 8.694], [5.224, 4.221, 2.317], [9.94, 0.289, 2.688], [4.448, 9.262, 9.095], [0.677, 2.497, 7.743], [3.786, 2.056, 9.899], [9.164, 7.746, 0.663], [6.739, 7.716, 3.701], [7.401, 10.255, 5.566], [1.117, 10.121, 8.798], [5.426, 4.787, 9.654], [0.386, 3.743, 2.132], [5.577, 1.983, 6.855], [6.665, 5.166, 6.243], [7.089, 10.159, 1.192], [10.587, 6.691, 7.659], [7.312, 7.301, 8.627], [8.558, 2.67, 5.146]]}}, "run_times": ["melt and quench on the learned potential PET-MAD-S 1.6 (with VASP's single points, to correct its pressure), 6 runs (98 to 102 atoms): 5,367 to 7,772 s each on 4 vCPUs (AMD EPYC).", "r²SCAN+rVV10 relaxation in VASP, 6 runs (98 to 102 atoms): 266 to 1,012 s each on 16 vCPUs (AMD EPYC, Intel Xeon).", "r²SCAN response to a field in VASP, 4 runs (98 to 102 atoms): 1,154 to 2,426 s each on 16 vCPUs (AMD EPYC, Intel Xeon).", "r²SCAN+rVV10 force constants in VASP, 4 runs (98 to 102 atoms): 425 to 1,110 s each on 16 vCPUs (AMD EPYC, Intel Xeon).", "r²SCAN+rVV10 elastic constants in VASP, 6 runs (98 to 102 atoms): 612 to 1,151 s each on 16 vCPUs (AMD EPYC, Intel Xeon).", "HSE06 levels in VASP, 4 runs (98 to 102 atoms): 190 to 300 s each on 16 vCPUs (AMD EPYC).", "r²SCAN optical spectrum in VASP, 4 runs (98 to 102 atoms): 568 to 972 s each on 16 vCPUs (AMD EPYC, Intel Xeon)."]}